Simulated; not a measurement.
{"formula": "BaAu4Al4", "space_group": "P4_2/nmc", "property": "optical response and colour of a metal", "method": {"name": "r²SCAN", "program": "dft", "known_error": "In our tests on 21 metals, its reflectance near 633 nm missed the measured one by 4 percentage points in the median, but by 19 to 28 in copper, TiN and AuAl₂, and in an earlier test by 38 in VN."}, "notes": ["The spectrum is that of independent particles, without local fields or spin–orbit coupling. The free electrons' damping isn't calculated, but taken as 0.1 eV. The transitions between bands are smeared by 0.1 eV, and their lifetimes, which would smooth peaks and dips, are left out.", "A reflectance is a flat surface's at normal incidence, and the colour is that of its mirror reflection in daylight. They and ε are means over polarisations. The film is free-standing and has that mean ε, and the sunlight is AM1.5G. The sphere is far smaller than the wavelength, and a value for a range is a mean over photon energy.", "r²SCAN puts the filled d bands of Au too high, so any transitions from them begin too low, in a true metal by some tenths of an eV.", "The lowest plasmon is taken as the first energy at which ε₁ rises through zero with an ε₂ under 2, or under 5 if that zero is sharp. The strongest peak of energy loss can lie far higher. Over 8 eV ε₁ often grazes zero, so the plasmon can be many eV wide, and another zero could have counted. Its energy hasn't been tested against measurement.", "The remaining notes are on the crystal's structure and ground state.", "Another structure of this formula, one from Alexandria in space group I4/m, lies 58 meV per atom below the crystal."], "values": {"unscreened_plasma_energy_of_free_electrons_eV": 4.53, "least_unscreened_plasma_energy_over_polarisations_eV": 3.44, "polarisation_of_plasmon_and_onset": "across c", "lowest_plasmon_eV": 10.47, "interband_onset_eV": null, "reflectance_percent": {"450 nm": 59, "550 nm": 58, "633 nm": 62, "650 nm": 63}, "permittivity_at_633_nm": {"ε1": -8.6, "ε2": 17}, "interband_ε2": {"0.5 eV": 93, "0.75 eV": 49, "1 eV": 37, "1.25 eV": 31, "1.5 eV": 24, "2 eV": 17, "3 eV": 12, "5 eV": 4.2}, "plasmonic_quality_−ε1/ε2_at_633_nm": 0.49, "colour_CIELAB": {"L*": 81, "a*": 3, "b*": 1, "C*": 3}, "sunlight_absorbed_by_an_opaque_piece_percent": 34, "daylight_through_a_10_nm_film_percent": 27, "width_of_hyperbolic_range_eV": 0.0, "absorption_of_a_small_sphere_in_water_um2_per_um3": {"400 to 700 nm": 17, "700 to 1350 nm": 4.6}, "mean_interband_ε2_from_800_to_2500_nm": 43}, "structure": {"origin_choice": 2, "cell": {"a": 6.459, "c": 8.816}, "sites": [["Ba", "2a", 0.75, 0.25, 0.75], ["Au", "8g", 0.25, 0.0387, 0.572], ["Al", "8g", 0.25, 0.0099, 0.8662]], "relaxed_in": "r²SCAN", "starting_structure": "a calculated one from the Alexandria database"}, "ground_state": {"method": "r²SCAN", "program": "dft", "energy_above_hull_meV_per_atom": 58, "magnetic_order": "none"}, "notes_on_the_results": {"notes": ["The free electrons' plasma energy is 4.53 eV (5.0 across c and 3.4 along c). The plasmon is given for light polarised across c, where the crystal conducts best. That polarisation's ε₁ first rises through zero at 7.48 eV, but with an ε₂ of 2.5 that is too damped to count as a plasmon. With such a loss a zero counts only if its width is under a fifth of its energy, and this one's width is more than that energy. The lowest zero that is sharp, or has little loss, is the plasmon at 10.47 eV.", "For light polarised across c, the ε₂ of the transitions between bands is already over 1 at 0.3 eV, the lowest energy that is looked at, so no onset is given. A clear window, in which it stays under 1 just above the plasmon, is looked for only where the plasmon lies under 5 eV.", "At 633 nm, depending on the polarisation, it reflects 65% across c and 57% along c, a contrast of 9 points by the unrounded values.", "The absorption of a small sphere of it in water has no strong, clear peak between 0.5 and 5 eV, but rises to 121 μm² per μm³ by 5 eV. The sphere's plasmon needs ε₁ near −3.5 and a small ε₂.", "From 7.49 eV to 8 eV, the highest that is looked at, ε₁ is negative for one polarisation and positive for another, and that is the widest of several such stretches. But to count as hyperbolic it has to be larger in size than ε₂ in both, and no such range is 0.05 eV wide. Within that stretch it comes nearest at 7.88 eV, where ε is 0.17 + 2.7i across c and −0.48 + 2.4i along c."]}, "run_times": {"this_property": ["r²SCAN single point with independent-particle optics (18 atoms, 245 k-points, 215 bands, k·p interpolation between the k-points): 78 s on 16 vCPUs (Intel Xeon)."]}}